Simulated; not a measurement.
{"formula": "Hf2MoAl", "space_group": "P4/mmm", "property": "Bader charges", "method": {"name": "r²SCAN, with Bader's analysis of the density", "program": "our DFT code", "known_error": "In our tests on over 100 crystals, our DFT code's and VASP's mean charges of an element differed by 0.01 e in the median, and by about 0.3 e at most, in perchlorates, where our DFT code's match a calculation with all the electrons."}, "notes": ["A Bader charge is not an oxidation state: in a salt it's usually smaller, and in an alloy it also counts how the atoms share the space.", "Our own script averages the atoms' charges, and gives any maximum of the density on a bond between two like atoms of a non-metal or metalloid to those atoms.", "Electrons between the atoms, as in an electride, count as an atom's unless the density has a maximum there.", "The values leave out spin–orbit coupling."], "values": {"mean_charges_e": {"Hf": 1.01, "Mo": -1.25, "Al": -0.77}, "mean_basin_volumes_Å3": {"Hf": 15.9, "Mo": 22.9, "Al": 18.9}}, "structure": {"cell": {"a": 4.558, "c": 3.542}, "sites": [["Hf", "2e", 0, 0.5, 0.5], ["Mo", "1a", 0, 0, 0], ["Al", "1c", 0.5, 0.5, 0]], "relaxed_in": "r²SCAN", "starting_structure": "a calculated one from the Alexandria database"}, "ground_state": {"method": "r²SCAN", "program": "our DFT code", "energy_above_hull_meV_per_atom": 30, "magnetic_order": "none"}, "notes_on_the_results": {"notes": ["The remaining notes are on the crystal's structure and ground state.", "The crystal lies 30 meV per atom above another structure of this formula, one from OQMD in space group P4/mmm too but with its atoms arranged differently."]}, "run_times": {"this_property": ["Our DFT code, r²SCAN single point with Bader charges (4 atoms, 2,880 k-points): 33 s on 4 vCPUs (Intel Xeon)."]}}